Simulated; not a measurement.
{"formula": "BAs", "crystal": "BAs", "space_group": "F-43m", "property": "how much a point defect lowers the lattice thermal conductivity", "of": {"defect": "N on As's site", "site": "4c (0.25, 0.25, 0.25)", "charge": -1, "unpaired_electrons": 1, "guest's_distance_from_that_site_in_r²SCAN_Å": 0.5, "masses_amu": {"N": 14.0, "As": 74.9}, "1e20_per_cm3_as_percent_of_the_atoms": 0.14}, "series": ["Defects on As's site in BAs, at a charge of −1, as scatterers of heat", "N on As's site in BAs, at each charge, as a scatterer of heat", "N on As's site in different crystals, at a charge of −1, as a scatterer of heat"], "method": {"programs": "VASP 6.6.1 for the forces, phono3py 4.13 for three-phonon scattering and the Boltzmann equation, FourPhonon 1.3 for four-phonon scattering, and our own scripts for the sum over the three lowest branches, isotope scattering (by Tamura's formula), relaxations, force constants and T-matrix", "steps": ["The defect's spin and starting structure were taken from a separate search of ours in VASP, among several structures.", "It was relaxed in r²SCAN in supercells of 64 and 216 sites, and from r²SCAN's structure in HSE06 and in PBEsol in 64, each at that method's own lattice constants, in a uniform background charge, with its spin held. Since one k-point can distort a defect in the small supercell, r²SCAN relaxed it there with 4 symmetric ones, and the force that one alone then leaves was taken out of the other two methods' relaxations. Its distances and stretching constants are given for the large supercell in r²SCAN, and for the small one in the other two. ", "In each of those, force constants were calculated for the guest and its first neighbours, and for any far-moved or spin-bearing atoms and their neighbours, by moves of ±0.02 Å, with symmetry used for equivalent atoms. HSE06 and PBEsol take the change from the small supercell to the large one from r²SCAN. Further out, to about 9 Å, the change in the force constants comes from the defect's strain and the pure crystal's third-order constants.", "Each phonon's rate of scattering is the T-matrix's, which holds to all orders for one defect in an endless crystal (after Mingo and others, 2010). It's averaged over the defect's orientations, multiplied by the concentration, and added to the phonon's other rates. A rate that is given for a frequency is a weighted mean over the phonons within about 12% of it, each scaled to it as the fourth power (or within about 20% and as the square, for the pure crystal's). So near a sharp resonance it can be far from the rate at that very frequency. Mass and bonds interfere, so their separate parts don't add up to the whole. A resonance here is a frequency at which one scattering channel's phase shift rises through an odd multiple of π/2, where that channel scatters as strongly as it can. It may be sharp or very broad, and is counted only if the shift goes on by at least 0.1π before it falls back. The shifts are found with the crystal's spectrum smoothed over about 0.2% of its highest frequency, so a resonance that needs a sharper feature of that spectrum, such as a flat band's edge, isn't counted. In 200 tests on coarser grids of frequencies and wavevectors, 96% gave the same result within 3%. In the others the lowest resonance moved by up to 60%, or was found on only one grid.", "The pure crystal was relaxed in each method, at 0 K and with no thermal expansion. HSE06's was relaxed in r²SCAN with the hybrid's change in the forces and stress added, as found in a supercell of 64 atoms.", "Its harmonic force constants come from moving each atom by ±0.02 Å, in r²SCAN in a supercell of 216 atoms. HSE06's and PBEsol's are those, plus the method's own difference from r²SCAN in 64 atoms. Each supercell has one k-point, away from Γ, and a cutoff of 420 eV. The dipoles' long-range part has VASP's Born charges in PBEsol, and the electronic permittivity in r²SCAN from our DFT code.", "Its third- and fourth-order constants were fitted to the forces in small, randomly shaken supercells, in r²SCAN and in PBEsol. HSE06 has no fit of its own. It takes r²SCAN's, with the third order multiplied by 1.04, the ratio of the two methods' cubic forces in one shaken supercell.", "The conductivity is the lattice's alone, with three-phonon, four-phonon and natural isotope scattering, and is a mean over directions unless one is named. Relaxation times were summed over a mesh of 29,791 wavevectors, except in the three lowest branches, which our own script summed over 6,000 distinct ones that crowd towards Γ. There the three- and four-phonon rates are interpolated, with the three-phonon ones near Γ calculated on meshes two and four times as fine. For longer waves than were calculated, both are taken to fall as the square of the frequency. What the full solution of the Boltzmann equation adds to the relaxation times' result was taken from a mesh of 9,261 wavevectors, and the tunnelling between branches was added."], "known_error": "This method missed our pass mark against measurements at 300 K. For 11 impurities that give few free carriers, r²SCAN's added thermal resistivity is typically off by a factor of 1.6, either way, where the mark was 1.5. The worst three are off by 2.5 to 3, and the conductivity itself typically by 22%. Of 21 pairs of their samples that differ clearly, 15 are in the right order. A twelfth impurity gave no result. It's much worse for dopants that give free carriers. For five in Si, 3C-SiC and GaN, the measured added resistivity is typically four times r²SCAN's, and can be far more, probably because the carriers' own scattering is left out. So these values aren't those of a crystal with that many free carriers. The change in the force constants is cut off beyond the nearest atoms, in every method alike. Against r²SCAN's own forces for a frozen sound wave, on ten dopants, that put the bonds' part of the scattering off by about 10% in the middle of the acoustic band, and by a typical factor of 1.5 (2.7 at worst) at the lowest frequencies tested, either way. Against published calculations of 12 defects, r²SCAN's added resistivity is within 40% for nine. For three shallow dopants it's about two to four times smaller than theirs, which we haven't explained."}, "results": {"r²SCAN": {"mean_conductivity_at_300_K_without_free_carriers_W_per_m_K": {"pure": 1450, "1e17 per cm³": 1410, "1e18 per cm³": 1190, "1e19 per cm³": 518, "1e20 per cm³": 135, "1e21 per cm³": 42.5}, "defects_per_cm3_that_lower_it_by": {"a tenth": 5.1e+17, "half": 5.1e+18}, "with_1e20_defects_per_cm3": {"fall_at_300_K_percent": 91, "added_thermal_resistivity_at_300_K_m_K_per_kW": 6.7, "conductivity_at_300_K_with_part_of_the_scattering_W_per_m_K": {"the change of mass alone": 222, "the change of the bonds alone": 132}, "other_conductivities_W_per_m_K": {"at 200 K": {"pure": 2620, "with_defects": 183}, "at 400 K": {"pure": 882, "with_defects": 113}, "at 600 K": {"pure": 435, "with_defects": 91.4}, "with boundaries that limit free paths to 20 nm, at 300 K": {"pure": 24.7, "with_defects": 17.9}, "with boundaries that limit free paths to 100 nm, at 300 K": {"pure": 111, "with_defects": 44.6}, "with boundaries that limit free paths to 1000 nm, at 300 K": {"pure": 617, "with_defects": 82.9}}, "below_which_half_of_the_heat_is_carried_by_relaxation_times_at_300_K": {"frequency_THz": {"pure": 5.7}, "free_path_nm": {"pure": 870}}, "mean_scattering_rates_of_phonons_at_300_K_per_ns": {"1.5 THz": {"by_the_defects": 0.5, "by_their_mass_alone": 0.14, "by_their_bonds_alone": 0.41, "in_the_pure_crystal": 3.8}, "2 THz": {"by_the_defects": 1.6, "by_their_mass_alone": 0.42, "by_their_bonds_alone": 1.4, "in_the_pure_crystal": 7.9}, "3 THz": {"by_the_defects": 9.2, "by_their_mass_alone": 2.0, "by_their_bonds_alone": 12, "in_the_pure_crystal": 8.1}, "4 THz": {"by_the_defects": 38, "by_their_mass_alone": 6.7, "by_their_bonds_alone": 65, "in_the_pure_crystal": 4.7}, "6 THz": {"by_the_defects": 66, "by_their_mass_alone": 38, "by_their_bonds_alone": 54, "in_the_pure_crystal": 3.8}, "8 THz": {"by_the_defects": 79, "by_their_mass_alone": 61, "by_their_bonds_alone": 65, "in_the_pure_crystal": 9.2}}}, "lowest_resonance": {"frequency_THz": 6.9}, "the_guest's_neighbours": [{"to": "3 B", "distance_Å": 1.56, "stretching_constant_eV_per_Å2": 9.0}, {"to": "1 B", "distance_Å": 2.83, "stretching_constant_eV_per_Å2": 0.4}], "As's_neighbours_in_the_pure_crystal": [{"to": "4 B", "distance_Å": 2.07, "stretching_constant_eV_per_Å2": 8.2}], "principal_stiffnesses_against_moving_that_atom_alone_eV_per_Å2": {"N": [9.6, 25.5, 25.5], "As in the pure crystal": [20.2, 20.2, 20.2]}}, "HSE06": {"mean_conductivity_at_300_K_without_free_carriers_W_per_m_K": {"pure": 1620, "1e17 per cm³": 1580, "1e18 per cm³": 1310, "1e19 per cm³": 548, "1e20 per cm³": 142, "1e21 per cm³": 44.5}, "defects_per_cm3_that_lower_it_by": {"a tenth": 4.6e+17, "half": 4.6e+18}, "with_1e20_defects_per_cm3": {"fall_at_300_K_percent": 91, "added_thermal_resistivity_at_300_K_m_K_per_kW": 6.4, "conductivity_at_300_K_with_part_of_the_scattering_W_per_m_K": {"the change of mass alone": 235, "the change of the bonds alone": 141}, "other_conductivities_W_per_m_K": {"at 200 K": {"pure": 2810, "with_defects": 194}, "at 400 K": {"pure": 1010, "with_defects": 119}, "at 600 K": {"pure": 505, "with_defects": 96.3}, "with boundaries that limit free paths to 20 nm, at 300 K": {"pure": 25.3, "with_defects": 18.4}, "with boundaries that limit free paths to 100 nm, at 300 K": {"pure": 114, "with_defects": 45.8}, "with boundaries that limit free paths to 1000 nm, at 300 K": {"pure": 657, "with_defects": 86.0}}, "below_which_half_of_the_heat_is_carried_by_relaxation_times_at_300_K": {"frequency_THz": {"pure": 5.8}, "free_path_nm": {"pure": 960}}, "mean_scattering_rates_of_phonons_at_300_K_per_ns": {"1.5 THz": {"by_the_defects": 0.47, "by_their_mass_alone": 0.13, "by_their_bonds_alone": 0.38, "in_the_pure_crystal": 3.2}, "2 THz": {"by_the_defects": 1.5, "by_their_mass_alone": 0.4, "by_their_bonds_alone": 1.3, "in_the_pure_crystal": 6.8}, "3 THz": {"by_the_defects": 8.7, "by_their_mass_alone": 1.9, "by_their_bonds_alone": 11, "in_the_pure_crystal": 7.6}, "4 THz": {"by_the_defects": 37, "by_their_mass_alone": 6.4, "by_their_bonds_alone": 63, "in_the_pure_crystal": 4.7}, "6 THz": {"by_the_defects": 65, "by_their_mass_alone": 36, "by_their_bonds_alone": 54, "in_the_pure_crystal": 3.5}, "8 THz": {"by_the_defects": 81, "by_their_mass_alone": 65, "by_their_bonds_alone": 61, "in_the_pure_crystal": 8.4}}}, "lowest_resonance": "none up to 8.9 THz, below which over 90% of the pure crystal's heat is carried", "the_guest's_neighbours": [{"to": "3 B", "distance_Å": 1.56, "stretching_constant_eV_per_Å2": 9.8}, {"to": "1 B", "distance_Å": 2.82, "stretching_constant_eV_per_Å2": 0.2}], "As's_neighbours_in_the_pure_crystal": [{"to": "4 B", "distance_Å": 2.06, "stretching_constant_eV_per_Å2": 8.9}], "principal_stiffnesses_against_moving_that_atom_alone_eV_per_Å2": {"N": [9.7, 27.2, 27.2], "As in the pure crystal": [21.1, 21.1, 21.1]}}, "PBEsol": {"mean_conductivity_at_300_K_without_free_carriers_W_per_m_K": {"pure": 1250, "1e17 per cm³": 1220, "1e18 per cm³": 1050, "1e19 per cm³": 480, "1e20 per cm³": 132, "1e21 per cm³": 41.8}, "defects_per_cm3_that_lower_it_by": {"a tenth": 5.7e+17, "half": 5.8e+18}, "with_1e20_defects_per_cm3": {"fall_at_300_K_percent": 89, "added_thermal_resistivity_at_300_K_m_K_per_kW": 6.8, "conductivity_at_300_K_with_part_of_the_scattering_W_per_m_K": {"the change of mass alone": 218, "the change of the bonds alone": 133}, "other_conductivities_W_per_m_K": {"at 200 K": {"pure": 2250, "with_defects": 181}, "at 400 K": {"pure": 770, "with_defects": 110}, "at 600 K": {"pure": 382, "with_defects": 87.3}, "with boundaries that limit free paths to 20 nm, at 300 K": {"pure": 24.3, "with_defects": 17.5}, "with boundaries that limit free paths to 100 nm, at 300 K": {"pure": 108, "with_defects": 42.8}, "with boundaries that limit free paths to 1000 nm, at 300 K": {"pure": 569, "with_defects": 78.9}}, "below_which_half_of_the_heat_is_carried_by_relaxation_times_at_300_K": {"frequency_THz": {"pure": 5.4}, "free_path_nm": {"pure": 840}}, "mean_scattering_rates_of_phonons_at_300_K_per_ns": {"1.5 THz": {"by_the_defects": 0.57, "by_their_mass_alone": 0.15, "by_their_bonds_alone": 0.47, "in_the_pure_crystal": 3.5}, "2 THz": {"by_the_defects": 1.8, "by_their_mass_alone": 0.47, "by_their_bonds_alone": 1.7, "in_the_pure_crystal": 7.3}, "3 THz": {"by_the_defects": 11, "by_their_mass_alone": 2.3, "by_their_bonds_alone": 15, "in_the_pure_crystal": 6.9}, "4 THz": {"by_the_defects": 42, "by_their_mass_alone": 8.6, "by_their_bonds_alone": 73, "in_the_pure_crystal": 4.9}, "6 THz": {"by_the_defects": 76, "by_their_mass_alone": 48, "by_their_bonds_alone": 54, "in_the_pure_crystal": 4.0}, "8 THz": {"by_the_defects": 70, "by_their_mass_alone": 52, "by_their_bonds_alone": 57, "in_the_pure_crystal": 11}}}, "lowest_resonance": "none up to 8.4 THz, below which over 90% of the pure crystal's heat is carried", "the_guest's_neighbours": [{"to": "3 B", "distance_Å": 1.56, "stretching_constant_eV_per_Å2": 9.5}, {"to": "1 B", "distance_Å": 2.77, "stretching_constant_eV_per_Å2": -0.3}], "As's_neighbours_in_the_pure_crystal": [{"to": "4 B", "distance_Å": 2.07, "stretching_constant_eV_per_Å2": 8.4}], "principal_stiffnesses_against_moving_that_atom_alone_eV_per_Å2": {"N": [8.3, 25.5, 25.5], "As in the pure crystal": [19.5, 19.5, 19.5]}}}, "agreement": "At 300 K, 1e20 of these defects per cm³ lower the mean conductivity by 91% in r²SCAN, 91% in HSE06 and 89% in PBEsol. So the methods agree closely on the added resistivity, whose largest value is 1.06 times the smallest. Beside that of the As that it replaces, the guest's mean stiffness is the same in r²SCAN, 2% higher in HSE06 and 1% higher in PBEsol. In every method the change of the bonds alone scatters more than that of mass. The lowest resonance is at 6.9 THz in r²SCAN, but HSE06 and PBEsol have none in the range that was searched.", "structure": {"host": {"cell_in_Å": {"r²SCAN": {"a": 4.787}, "HSE06": {"a": 4.768}, "PBEsol": {"a": 4.778}}, "sites_in_r²SCAN": [["B", "4a", 0.0, 0.0, 0.0], ["As", "4c", 0.25, 0.25, 0.25]], "starting_structure": "a measured one from the Crystallography Open Database"}, "the_guest's_place_in_r²SCAN_as_fractions_of_the_cell": [0.31, 0.19, 0.19], "nearby_atoms_in_r²SCAN_in_Å_from_the_guest_with_x_along_a_and_y_in_the_plane_of_a_and_b": [["N", 0.0, 0.0, 0.0], ["B", -1.13, -0.75, -0.76], ["B", 0.75, 1.14, -0.75], ["B", 0.76, -0.75, 1.13], ["B", -1.63, 1.64, 1.63], ["As", 2.11, -2.1, 0.25], ["As", -0.25, -2.1, -2.11], ["As", 2.11, 0.25, -2.11], ["As", 2.02, 2.58, 0.3], ["As", -2.58, -2.02, 0.3], ["As", -2.58, 0.3, -2.02], ["As", -0.3, 2.58, -2.02], ["As", 2.02, 0.3, 2.58], ["As", -0.3, -2.02, 2.58], ["B", 0.94, -3.32, -0.94], ["B", 3.33, -0.93, -0.94], ["B", 0.94, -0.93, -3.33]]}, "notes": {"on all the methods": ["These values are for this defect alone, spread at random, with no clusters or precipitates. The higher concentrations may be far more than the crystal can dissolve.", "A charged defect comes with free carriers or with other defects that balance its charge, and their own scattering is left out, as is any heat that carriers conduct. For a shallow dopant, the free carriers can scatter more than the dopant does.", "Scattering by the defect's spin, or by its hopping between equivalent distortions, is left out.", "In r²SCAN the guest has moved 0.5 Å off the site of the As that it replaces, so it isn't a plain substitution.", "Spin–orbit coupling is left out.", "In r²SCAN, the added resistivity at 1e20 per cm³ changes by 4.3% without the finest mesh of wavevectors, by relaxation times.", "In the small supercell, one k-point leaves a force of up to 0.22 eV/Å in r²SCAN on the structure that was relaxed with several. So the defect feels its periodic images strongly there, and the other methods' differences from r²SCAN are less sure.", "The pure crystal's own force constants and scattering rates were calculated once beforehand, in 80 core-hours, which the runs below leave out.", "VASP prints its BRMIX warning once in a charged cell's first, rough run, since that starts from neutral atoms' density. That one is harmless."]}, "run_times": ["r²SCAN relaxation in VASP, 2 runs (64 to 216 atoms): 409 to 682 s each on 32 vCPUs (AMD EPYC, Intel Xeon).", "r²SCAN relaxation in VASP (64 atoms): 65 s on 16 vCPUs (Intel Xeon).", "r²SCAN force constants in VASP (64 atoms): 937 s on 16 vCPUs (AMD EPYC).", "the change in the force constants, and the supercell's stability, 4 runs: 2 s each on 4 vCPUs (AMD EPYC, Intel Xeon).", "r²SCAN force constants in VASP, 6 runs (216 atoms): 1,099 to 1,857 s each on 32 vCPUs (AMD EPYC, Intel Xeon).", "the T-matrix, and the Boltzmann equation in phono3py, 3 runs: 325 to 409 s each on 16 vCPUs (AMD EPYC, Intel Xeon).", "the scattering's phase shifts, for any resonances, 3 runs: 88 to 101 s each on 16 vCPUs (AMD EPYC, Intel Xeon).", "HSE06 relaxation in VASP (64 atoms): 490 s on 16 vCPUs (AMD EPYC).", "HSE06 single point, with the orbitals' phases, in VASP (64 atoms): 272 s on 16 vCPUs (AMD EPYC).", "HSE06 force constants in VASP, 3 runs (64 atoms): 1,248 to 2,470 s each on 16 vCPUs (AMD EPYC).", "PBEsol relaxation in VASP (64 atoms): 88 s on 16 vCPUs (AMD EPYC).", "PBEsol force constants in VASP (64 atoms): 744 s on 16 vCPUs (AMD EPYC)."]}